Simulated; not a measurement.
{"formula": "Fe5ZnAl6", "space_group": "Cmmm", "property": "magnetocrystalline anisotropy and orbital moments", "method": {"name": "r²SCAN with spin–orbit coupling, in the projected form, by second variation, summed by tetrahedra", "program": "dft", "known_error": "On 20 ferromagnetic metals in our tests, given their measured structures and orders, it had the measured easy direction for 16 and the anisotropy constant within a factor of two for 10, but another order can reverse its sign. r²SCAN has no unique form for spins that can tilt. On 60 random magnets with small cells, in the DFT code but with smearing, older PAW data and coarser k-meshes, the spin–orbit part in its multicollinear form, which we trust less, differed from the projected form's by a median of 21%, and had the other sign for 6. In the projected form, second variation came within 10% of self-consistent runs for 56 of the 58 of those that had both."}, "notes": ["These values belong to the calculated collinear order, which may well not be the real one, and another order would have others.", "In the calculated order, spins are parallel out to 3.62 Å, and opposed in all of the Fe2–Fe3 pairs at 3.70 Å and in none of the Fe1–Fe1 pairs at 3.73 Å. An element's sites are numbered as they come in the structure. The real crystal's pattern can be another.", "Spin–orbit coupling is added to the collinear state by second variation. In r²SCAN the spin moments within atomic spheres are Fe1 2.40, Fe2 2.50, Fe3 −2.10, Zn 0.04 μB.", "The anisotropy field is 2K/M, the magnetic hardness is √(K/μ₀M²), and the bound on the energy product is for a coercivity as large as that field.", "The anisotropy is for 0 K, and includes the dipolar energy. We haven't tested the orbital moments against measurements.", "The remaining notes are on the crystal's structure and ground state.", "r²SCAN puts the magnetic metals Cr, Fe and Co too low in energy beside many of their compounds, so one that has been made can seem unstable, most of all where that element is among its competing phases.", "r²SCAN can give a metal moments that are too large, or that the real one lacks, and can choose the wrong order."], "caution": "The crystal's structure or ground state is in some doubt; see the notes after the results.", "values": {"anisotropy_constant_MJ_per_m3": 0.16, "anisotropy_energy_meV_per_magnetic_atom": 0.032, "easy_axis": "b", "hard_axis": "c", "direction_is_clear_of_the_k_point_error": true, "anisotropy_field_T": 1.7, "magnetic_hardness_parameter": 1.9, "bound_on_the_energy_product_kJ_per_m3": 11, "spin_magnetisation_T": 0.24, "orbital_moments_μB": {"spins along b": {"Fe1": 0.055, "Fe2": 0.06, "Fe3": 0.052}, "spins along a": {"Fe1": 0.056, "Fe2": 0.059, "Fe3": 0.051}}}, "structure": {"cell": {"a": 3.727, "b": 11.262, "c": 7.398}, "sites": [["Fe", "2a", 0, 0, 0], ["Fe", "4i", 0, 0.3316, 0], ["Fe", "4j", 0, 0.3391, 0.5], ["Zn", "2d", 0, 0, 0.5], ["Al", "4l", 0, 0.5, 0.2405], ["Al", "8n", 0, 0.1687, 0.2517]], "relaxed_in": "r²SCAN", "starting_structure": "a calculated one from the Alexandria database"}, "ground_state": {"method": "r²SCAN", "program": "dft", "energy_above_hull_meV_per_atom": 43, "magnetic_order": "ferrimagnetic"}, "notes_on_the_results": {"notes": ["The easiest direction is b. Spins along a cost 0.0316 meV per magnetic atom more, and along c, the hardest, 0.1360. The barrier between the first two is K = 0.163 MJ/m³, to within about 0.015 from the k-points and how they are summed.", "In meV per magnetic atom, the energy along a less that along b is made of +0.0263 from spin–orbit coupling in second variation with smearing, +0.0059 from removing the smearing and −0.0006 from the dipolar fields between the atoms (without a sample's shape). Half the change in each element's spin–orbit energy is Fe +0.0269, Zn −0.0016, Al +0.0005. That splits what two elements cause together equally between them, and would add up to the first part if second order were exact.", "Orbital moments are means over a site's atoms, projected on orthogonalised (Löwdin) atomic orbitals, in second variation, and positive where parallel to the atom's spin.", "The dipolar part is summed over the spin density of the run without spin–orbit coupling. It leaves out each atom's field on itself, taking an atom to be all the points that lie nearest to it. With touching spheres as the atoms, it would be −0.0007 meV per magnetic atom, in place of −0.0006.", "In its projected form, r²SCAN sees the spin density only along the direction that is being tested, so a tilt of the spins away from that direction has no exchange field.", "The finest k-mesh has 2,400 points. The directions' energies are summed on it by tetrahedra, which have no smearing but converge more slowly with the k-mesh. The density, the spin and orbital moments and the elements' shares have a Gaussian smearing of 0.1 eV. The PAW data and the cutoff, of 561 eV, are the defaults of the DFT code.", "The remaining notes are on the crystal's structure and ground state.", "The crystal's relaxation moved far from the starting structure.", "Against the structure on which the magnetic orders were first compared, the lowest one's relaxation strains the crystal by up to 2.8% and shifts atoms by up to 0.07 Å."]}, "run_times": {"this_property": ["r²SCAN single point (12 atoms, 300 k-points, spin-polarised): 35 s on 4 vCPUs (Intel Xeon).", "NumPy and SciPy, dipolar sum over the spin density: 11 s on 4 vCPUs (Intel Xeon).", "r²SCAN single point with force-theorem magnetic anisotropy, continued from the converged state (12 atoms, 300 k-points, 2,400-point k-mesh for the non-self-consistent bands, spin-polarised): 5.3 min on 4 vCPUs (Intel Xeon).", "Together these used 24 vCPU-minutes."]}}